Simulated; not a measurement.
{"formula": "H2PoCl6", "space_group": "C2/c", "property": "orbital make-up of the electronic states", "method": {"name": "r²SCAN+rVV10, with Löwdin's projections of the states", "program": "our DFT code", "known_error": "In our tests on 61 crystals, our DFT code and VASP agreed within 0.05 eV on a centre and 1 point on a share nine times in ten, but another choice of orbitals often changes a share by 10 to 60% of itself, and typically moves a centre by 0.1 eV, or by 0.3 for an early metal's d and 0.7 for a metal's p."}, "notes": ["Our DFT code projects the states on free atoms' orbitals, made orthogonal by Löwdin's method, and our own script averages over energy, so counts and shares are approximate.", "A shell's centre is the mean energy of the middle 80% of its filled states, over all its element's atoms, and its marks are the means around their 10% and 90% points. Its count includes its share of the bonds, so a formally empty shell has one too.", "Energies are from the valence-band top, and states are counted down to −12 eV, or −17 for Po 6p and Cl 3p. A shell may have gaps between its marks, so its centre is a mean and needn't be a level. Weight in a distant band can pull a mark far out, and the centre too.", "The shares of the highest filled and the lowest empty state are means over any states that are degenerate with them. Those within 0.3 eV can differ, since a flatter band nearby can outweigh that state.", "The rest of the states lies in shells that aren't named, such as most elements' outer s, or in no orbital, as between the atoms.", "These states are calculated without spin–orbit coupling, which would split Po 6p.", "The remaining notes are on the crystal's structure and ground state.", "Nearly all the compounds of Po from which the hull is built are copies of like elements' compounds, so a missing competing phase is likelier than usual.", "Without spin–orbit coupling, the gap in r²SCAN+rVV10 of a compound of Pb, Bi or Po can be far wider than the real one, as it is in PbTe and Bi₂Te₃.", "With spin–orbit coupling a gap in r²SCAN+rVV10 is usually too narrow, so it needn't be nearer the real one than the gap without."], "values": {"filled_shells": {"H 1s": {"electrons_per_atom": 0.4, "centre_eV": -4.53, "lower_mark_eV": -4.9, "upper_mark_eV": -3.9}, "Po 6p": {"electrons_per_atom": 2.5, "centre_eV": null, "lower_mark_eV": null, "upper_mark_eV": -3.1}, "Cl 3p": {"electrons_per_atom": 5.4, "centre_eV": -1.41, "lower_mark_eV": -4.1, "upper_mark_eV": -0.3}}, "shares_within_0.3_eV_of_the_valence_band_top_percent": {"Cl 3p": 95, "the rest": 4}, "shares_within_0.3_eV_of_the_conduction_band_bottom_percent": {"Po 6p": 57, "Cl 3p": 34, "the rest": 8}, "shares_of_the_highest_filled_state_percent": {"Cl 3p": 88, "Po 6p": 1, "the rest": 11}, "shares_of_the_lowest_empty_state_percent": {"Po 6p": 59, "Cl 3p": 33, "the rest": 7}}, "structure": {"cell": {"a": 12.368, "b": 11.295, "c": 6.397, "beta": 98.67}, "sites": [["H", "8f", 0.1256, 0.0228, 0.469], ["Po", "4e", 0, 0.3861, 0.25], ["Cl", "8f", 0.1232, 0.4186, 0.6196], ["Cl", "8f", 0.1246, 0.2433, 0.1254], ["Cl", "8f", 0.1277, 0.0878, 0.6361]], "relaxed_in": "r²SCAN+rVV10", "starting_structure": "a guess, made by putting other elements into another crystal's structure, with its cell estimated from like compounds, by learned potentials and a fit to DFT's volumes"}, "ground_state": {"method": "r²SCAN+rVV10", "program": "our DFT code", "energy_above_hull_meV_per_atom": 7, "magnetic_order": "none"}, "notes_on_the_results": {"notes": ["Part of Po 6p lies far down, among the s bands, which pull its lower mark down to −14.0 eV, and can pull its centre too, which comes out at −4.90 eV, so neither is given as a value."]}, "run_times": {"this_property": ["Our DFT code, r²SCAN+rVV10 single point with density of states (18 atoms, 36 k-points, 441-point k-mesh for the density of states): 49 s on 16 vCPUs (Intel Xeon)."]}}